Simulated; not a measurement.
{"material": "amorphous W₅₈B₂₇Ta₁₅", "nominal_atomic_percent": {"B": 27.0, "Ta": 15.0, "W": 58.0}, "how_its_cells_were_made": "The learned potential PET-MAD-S 1.6 cooled 6 melts of about 100 atoms (starting temperature 4500 K) at 120 K/ps, with its pressure corrected to DFT's, to 45% of their starting temperature, and then to 300 K in a few ps. VASP, in r²SCAN at one k-point, without spin, then relaxed each glass's atoms and volume at 0 K. So fast a quench leaves more disorder than a real glass has, and the composition may really crystallise or unmix.", "cell": "Number 4 of 6. One cell's values scatter about the glass's.", "atoms_in_the_cell": {"B": 27, "Ta": 15, "W": 58}, "structure": {"method": "A learned potential's quench, relaxed in r²SCAN by VASP.", "cubic_cell_side_angstrom": 11.149, "positions_angstrom": {"B": [[8.98, 0.34, 0.88], [7.93, 7.49, 8.06], [5.1, 8.11, 5.25], [8.08, 2.75, 4.75], [2.2, 9.91, 2.41], [2.41, 9.64, 6.26], [7.75, 1.54, 5.93], [0.66, 7.29, 4.76], [3.32, 1.28, 4.33], [10.18, 3.9, 1.1], [2.22, 8.04, 5.2], [6.82, 6.09, 3.35], [7.74, 8.82, 3.8], [10.44, 3.85, 8.1], [9.14, 10.04, 9.05], [10.52, 10.55, 0.63], [5.89, 1.49, 2.38], [5.28, 7.35, 0.51], [1.94, 5.83, 7.65], [3.66, 4.18, 0.91], [3.71, 7.26, 4.62], [9.96, 10.21, 5.56], [6.37, 0.54, 0.98], [9.95, 7.3, 2.09], [10.82, 2.06, 8.2], [9.18, 7.08, 0.44], [11.14, 8.12, 3.02]], "Ta": [[7.66, 10.37, 5.41], [1.39, 3.85, 1.75], [4.98, 9.8, 6.89], [3.7, 9.8, 4.2], [9.56, 9.89, 2.66], [0.58, 0.19, 6.91], [1.45, 3.05, 4.62], [6.61, 3.55, 6.47], [0.79, 9.68, 4.51], [8.56, 5.4, 7.65], [8.14, 2.64, 0.66], [5.85, 5.17, 1.24], [6.52, 3.57, 3.35], [0.85, 7.96, 7.1], [9.87, 2.92, 6.18]], "W": [[1.55, 0.82, 3.04], [5.57, 1.05, 4.64], [10.1, 0.74, 10.01], [4.54, 8.22, 9.6], [2.29, 4.34, 10.03], [0.55, 8.53, 0.84], [10.78, 1.6, 1.48], [3.97, 4.87, 7.59], [7.25, 7.62, 5.83], [2.01, 7.26, 9.61], [3.91, 2.66, 2.68], [3.03, 6.38, 0.81], [8.36, 5.18, 4.84], [9.75, 7.59, 9.48], [4.48, 0.17, 9.92], [7.04, 9.41, 8.64], [6.55, 3.99, 9.43], [5.37, 2.54, 0.3], [3.38, 8.99, 0.72], [1.5, 3.42, 7.39], [4.61, 5.48, 10.09], [8.76, 9.37, 11.13], [5.35, 5.8, 5.14], [5.05, 7.57, 2.82], [1.75, 1.28, 9.11], [9.53, 7.69, 4.51], [3.59, 5.14, 3.22], [4.05, 3.24, 5.52], [9.09, 0.39, 7.45], [0.11, 5.94, 0.47], [8.09, 1.14, 2.93], [7.39, 0.47, 10.05], [2.66, 9.82, 8.53], [9.72, 3.32, 3.27], [5.9, 6.65, 7.88], [2.16, 7.56, 2.99], [8.64, 5.42, 2.06], [11.07, 3.23, 10.26], [9.44, 8.8, 7.13], [0.02, 5.57, 3.36], [0.13, 5.63, 8.91], [3.51, 7.49, 6.94], [8.62, 2.69, 8.77], [2.72, 2.1, 0.24], [0.23, 9.68, 9.54], [1.57, 10.97, 0.41], [4.24, 2.54, 8.67], [2.22, 5.64, 5.37], [7.5, 7.84, 1.86], [6.02, 9.53, 0.3], [8.92, 4.94, 10.49], [6.37, 10.26, 2.9], [4.08, 0.16, 1.79], [10.92, 5.49, 6.26], [6.18, 0.99, 7.51], [7.14, 6.93, 10.25], [3.19, 0.74, 6.46], [10.13, 0.88, 4.48]]}}, "density": {"method": "The volume that VASP's r²SCAN gave after the learned potential's quench.", "known_error": "Against 31 measured amorphous metals it was 3% high on average, and its root-mean-square error in a change was 9%.", "g_per_cm3": 16.4}, "resistivity": {"method": "Calculated by the Kubo–Greenwood formula, in r²SCAN without spin, by our plane-wave PAW DFT code, at 500 eV on a shifted 3×3×3 mesh. The formula's delta function is broadened to a half-width of 0.1 eV at 1/e of its height. The conductivity is averaged over the axes. The structure is VASP's relaxed one, with no thermal motion, so the temperature enters only by the Fermi function. Spin–orbit coupling, localisation beyond the cell, and a real sample's impurities, voids and surfaces are left out.", "known_error": "It narrowly missed our bar on 93 measured amorphous metals with under 40% of Mn, Fe and Co. It was about 10% low on average, and the root-mean-square error of the logarithm was 26% (32% among films), against 53% for one constant. By a split made afterwards, the 71 that are based on transition metals give 21% against 28%, with 83% of clearly different pairs in the right order, where our bar is 85%. All ten that measure over 300 µΩ cm came out at 0.4 to 0.7 of that. Only one of the 93 held nitrogen, and none was a boride or phosphide of an early transition metal.", "cautions": ["Some of these results are doubtful; see the notes after them."], "at_300_k_microohm_cm": 183.0, "at_other_broadenings_microohm_cm": {"0.05 eV": 223.0, "0.2 eV": 176.0, "0.4 eV": 163.0}, "notes_on_the_results": {"cautions": ["In this cell, the program found no broadening at which the conductivity is level at 300 K.", "Halving or doubling the broadening changes it by over a fifth, so it isn't converged.", "Among the checked alloys that were calculated at 100 to 200 µΩ cm, one constant did as well as this method (22%), so a small difference from another such alloy may not be real."]}}, "density_of_states": {"method": "Our sums over the same levels, in r²SCAN without spin, by our plane-wave PAW DFT code, each broadened by exp(−x²/s²) with s = 0.15 eV, and counting both spins.", "known_error": "It wasn't checked against measurements. A measured Sommerfeld coefficient is larger than the bare one, by the electrons' coupling to vibrations and spins.", "at_the_fermi_level_per_ev_and_atom": 0.45}, "run_times": ["r²SCAN ground state and Kubo–Greenwood sums in our DFT code (100 atoms): 176 s on 16 vCPUs (AMD EPYC)."]}